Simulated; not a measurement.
{"formula": "K2InI3", "space_group": "Immm", "property": "electric field gradients and quadrupole couplings", "method": {"name": "r²SCAN+rVV10", "program": "dft", "known_error": "In our tests on 74 crystals, 83 quadrupole couplings of various elements lay typically 10% from the measured ones, and within 25% four times in five, though small ones can be far off."}, "notes": ["The gradients are for atoms at rest. Vzz is the tensor's principal value of largest size. A coupling is the size of eQVzz/h, for the isotope's tabulated quadrupole moment Q (Stone, IAEA, INDC(NDS)-0833, 2021). A site's number counts its element's sites in the structure's order.", "Spin–orbit coupling is left out, which can move the gradients at and beside In and I. In our tests it moved some heavy elements' by next to nothing, and Bi's in Bi₂Se₃ by over half.", "The remaining notes are on the crystal's structure and ground state.", "The gap of a halide in r²SCAN+rVV10 is typically 25 to 35% too narrow, by our tests."], "caution": "Some of these results are doubtful; see the notes after them.", "structure": {"cell": {"a": 4.928, "b": 6.961, "c": 14.846}, "sites": [["K", "4i", 0, 0, 0.334], ["In", "2a", 0, 0, 0], ["I", "2d", 0.5, 0, 0.5], ["I", "4j", 0.5, 0, 0.1663]], "relaxed_in": "r²SCAN+rVV10", "starting_structure": "a calculated one from the Alexandria database"}, "values": {"sites": {"K": {"Vzz_1e21_V_per_m2": -0.066, "asymmetry": 0.86, "isotope": "39K", "quadrupole_coupling_size_MHz": 0.096, "highest_NQR_line_MHz": 0.054}, "In": {"Vzz_1e21_V_per_m2": -0.9, "asymmetry": 0.03, "isotope": "115In", "quadrupole_coupling_size_MHz": 16.8, "highest_NQR_line_MHz": 2.8}, "I1": {"Vzz_1e21_V_per_m2": 10.3, "asymmetry": 0.03, "Vzz_axis": "along b (towards a neighbouring In)", "isotope": "127I", "quadrupole_coupling_size_MHz": 172, "highest_NQR_line_MHz": 51.6}, "I2": {"Vzz_1e21_V_per_m2": -4.81, "asymmetry": 0.19, "Vzz_axis": "along b (towards a neighbouring K)", "isotope": "127I", "quadrupole_coupling_size_MHz": 80.0, "highest_NQR_line_MHz": 23.8}}}, "ground_state": {"method": "r²SCAN+rVV10", "program": "dft", "energy_above_hull_meV_per_atom": 26, "magnetic_order": "none"}, "notes_on_the_results": {"notes": ["By Löwdin's projections, I1's p orbital along the axis of Vzz holds 1.75 electrons, and the two across it 1.91 each on average; I2's p orbital along the axis of Vzz holds 1.91 electrons, and the two across it 1.83 each on average. These counts move charge from anions to cations, so they compare only between sites with like neighbours, and to about 0.03 electron. In our tests an imbalance of under 0.2 electron followed the gradient poorly.", "Where the asymmetry is near 1, Vzz's sign and axis say little."]}, "run_times": {"this_property": ["r²SCAN+rVV10 single point with electric field gradients (6 atoms, 144 k-points): 29 s on 4 vCPUs (Intel Xeon).", "r²SCAN+rVV10 single point (6 atoms, 144 k-points): 37 s on 4 vCPUs (Intel Xeon).", "Together these used 4.4 vCPU-minutes."]}}